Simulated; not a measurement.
{"material": "amorphous Y₂O₃ on InAs", "family": "amorphous insulators on silicon, germanium and other cubic channels", "design": {"channel": "InAs", "host": "Y", "guest": "Y", "share": 0.3, "nitrogen": 0}, "what": "one periodic stack of amorphous Y₂O₃ and InAs(001), with two interfaces", "formula": "In48Y58As40O99", "method": "A stack is periodic, with two abrupt interfaces on InAs(001), and has no native oxide, interlayer, hydrogen or fixed charge. Both of the channel's faces end in In. The insulator has just enough extra anions to take the electrons of the faces' cut bonds. The insulator was melted and quenched between the faces by the learned potential PET-MAD, with every mass set to 25 u, under restraints that keep the channel whole, its back bonds free of anions, the anions apart and the film unpolarised. Then r²SCAN relaxed it for up to about eight steps at one k-point, with the channel's inner planes held, and lined up the two sides by the potentials at their atoms. The insulator's edges are medians over 6 cells of the glass alone, which PET-MAD quenched and r²SCAN relaxed. They are from PBE0 with 1/ε∞ of exact exchange, in one snapshot of PET-MAD's zero-point and 300 K vibrations. The channel's edges are HSE06's at r²SCAN's lattice, with the valence edge raised as spin–orbit coupling raises r²SCAN's. The code is our DFT code, but for the channel's lattice and spin–orbit shift and the glass's ε∞, which are VASP's.", "check_against_measurements": {"summary": "This method failed its check, against internal photoemission from one group on 12 channels and photoemission from seven groups on silicon. Between channels, a change in the insulator's conduction edge over the channel's valence edge was 0.68 eV off (root mean square), where 0.5 was allowed and predicting no change gives 0.70. A change of insulator was 0.69 eV off for electrons, against 0.64, and 0.87 for holes, against 0.92. Without silica, both were about twice as far off as predicting no change. Against internal photoemission, the conduction edges of insulators other than silica lay 0.5 eV too low on silicon, on average, and 0.5 eV too high on germanium. Barriers for holes were 0.7 eV too high on average, and Al₂O₃'s and HfO₂'s on silicon 0.9 to 2.3 eV too high. Nine of the alloy channels weren't compared, SiGe among them. The channel's gap, which the barrier for electrons subtracts, is unchecked, as are the density, the permittivity and the bonds.", "properties": {}}, "caveats": ["The potential feels no long-range field, and it sets where the ions near the interface end up, and so the interface's dipole. Melting eight pairs again in r²SCAN moved their mean barriers by up to 0.7 eV, and the standard errors leave that out.", "A stack has a gap if r²SCAN gives it over 0.3 eV at its one k-point. The others are averaged in, and the mean is unsound if they are the majority.", "By our own rule, a cell is partly crystallised if its cations' strongest Bragg peak is over half a perfect crystal's. Glassy ones have 0.15 to 0.4 of it, and some lie between.", "The hybrid's gaps of these glasses can miss those of real films by about 2 eV either way. Silica's is 9.9 eV against a measured 8.9 (Afanas'ev and Stesmans, 2000)."], "this_stack": {"electron_barrier_ev": 2.63, "hole_barrier_ev": 2.597, "r2scan_gap_at_one_k_point_ev": 1.256}, "mean_of_all_stacks": {"electron_barrier_ev": 2.838, "hole_barrier_ev": 2.389, "percent_with_a_gap": 100.0}, "partly_crystallised": false, "strongest_bragg_peak_of_the_cations": 0.29, "mean_atom_of_the_channel_faces": {"bonds_to_insulator_anions": 2.312, "bonds_to_insulator_cations": 0.0, "bonds_along_the_face": 0.0, "share_with_under_four_bonds": 0.0}, "largest_force_left_ev_angstrom": 0.058, "quench_ps": 13.8, "structure_from_learned_potential": {"lattice_angstrom": [[12.219, 0.0, 0.0], [0.0, 12.219, 0.0], [0.0, 0.0, 33.683]], "sites_fractional": [["In", 0.0055, 0.0537, 0.4537], ["In", 0.2525, 0.2611, 0.4581], ["In", 0.0047, 0.5221, 0.4471], ["In", 0.2169, 0.7494, 0.4412], ["In", 0.4682, 0.9446, 0.4667], ["In", 0.7919, 0.306, 0.4521], ["In", 0.491, 0.5213, 0.4572], ["In", 0.7319, 0.746, 0.4585], ["As", 0.1277, 0.3792, 0.4092], ["As", 0.3806, 0.1196, 0.4173], ["As", 0.1006, 0.8967, 0.4069], ["As", 0.3669, 0.6281, 0.406], ["As", 0.6195, 0.3845, 0.4121], ["As", 0.8665, 0.145, 0.4069], ["As", 0.6147, 0.8749, 0.4123], ["As", 0.8658, 0.641, 0.4078], ["In", 0.0054, 0.2558, 0.3616], ["In", 0.2545, 0.0071, 0.3658], ["In", 0.997, 0.7534, 0.3618], ["In", 0.2499, 0.4974, 0.3616], ["In", 0.4982, 0.246, 0.3665], ["In", 0.7431, 0.9981, 0.3645], ["In", 0.5001, 0.751, 0.3627], ["In", 0.7485, 0.5015, 0.3638], ["As", 0.125, 0.125, 0.3174], ["As", 0.375, 0.375, 0.3174], ["As", 0.125, 0.625, 0.3174], ["As", 0.375, 0.875, 0.3174], ["As", 0.625, 0.125, 0.3174], ["As", 0.875, 0.375, 0.3174], ["As", 0.625, 0.625, 0.3174], ["As", 0.875, 0.875, 0.3174], ["In", 0.0, 0.0, 0.2721], ["In", 0.25, 0.25, 0.2721], ["In", 0.0, 0.5, 0.2721], ["In", 0.25, 0.75, 0.2721], ["In", 0.5, 0.0, 0.2721], ["In", 0.75, 0.25, 0.2721], ["In", 0.5, 0.5, 0.2721], ["In", 0.75, 0.75, 0.2721], ["As", 0.125, 0.375, 0.2267], ["As", 0.375, 0.125, 0.2267], ["As", 0.125, 0.875, 0.2267], ["As", 0.375, 0.625, 0.2267], ["As", 0.625, 0.375, 0.2267], ["As", 0.875, 0.125, 0.2267], ["As", 0.625, 0.875, 0.2267], ["As", 0.875, 0.625, 0.2267], ["In", 0.0, 0.25, 0.1814], ["In", 0.25, 0.0, 0.1814], ["In", 0.0, 0.75, 0.1814], ["In", 0.25, 0.5, 0.1814], ["In", 0.5, 0.25, 0.1814], ["In", 0.75, 0.0, 0.1814], ["In", 0.5, 0.75, 0.1814], ["In", 0.75, 0.5, 0.1814], ["As", 0.125, 0.125, 0.136], ["As", 0.375, 0.375, 0.136], ["As", 0.125, 0.625, 0.136], ["As", 0.375, 0.875, 0.136], ["As", 0.625, 0.125, 0.136], ["As", 0.875, 0.375, 0.136], ["As", 0.625, 0.625, 0.136], ["As", 0.875, 0.875, 0.136], ["In", 0.0052, 0.9991, 0.0925], ["In", 0.2548, 0.2478, 0.0897], ["In", 0.9963, 0.5005, 0.0931], ["In", 0.2594, 0.7448, 0.0912], ["In", 0.4992, 0.0082, 0.0884], ["In", 0.7468, 0.251, 0.0877], ["In", 0.5043, 0.4986, 0.0878], ["In", 0.7497, 0.746, 0.0912], ["As", 0.12, 0.3758, 0.048], ["As", 0.3892, 0.1504, 0.0378], ["As", 0.1493, 0.891, 0.0495], ["As", 0.3885, 0.6359, 0.0404], ["As", 0.6441, 0.3917, 0.0399], ["As", 0.8816, 0.1144, 0.0446], ["As", 0.6321, 0.8773, 0.0458], ["As", 0.8769, 0.6208, 0.0462], ["In", 0.0028, 0.2477, 0.0014], ["In", 0.2921, 0.9917, 0.9993], ["In", 0.0129, 0.7622, 0.0147], ["In", 0.2111, 0.5416, 0.0122], ["In", 0.5156, 0.2944, 0.9877], ["In", 0.7955, 0.9535, 0.0005], ["In", 0.5152, 0.7808, 0.9896], ["In", 0.8039, 0.4902, 0.987], ["Y", 0.5268, 0.2505, 0.693], ["O", 0.187, 0.7247, 0.6435], ["O", 0.7838, 0.8323, 0.5082], ["Y", 0.6078, 0.9425, 0.5539], ["O", 0.7172, 0.5664, 0.5668], ["O", 0.4895, 0.5866, 0.8746], ["O", 0.4074, 0.3634, 0.4734], ["Y", 0.3393, 0.4194, 0.5352], ["Y", 0.7485, 0.213, 0.7495], ["O", 0.6811, 0.6552, 0.6568], ["O", 0.7006, 0.1818, 0.687], ["Y", 0.0886, 0.1808, 0.5362], ["O", 0.4856, 0.4154, 0.9442], ["Y", 0.1182, 0.8614, 0.607], ["O", 0.8934, 0.8293, 0.977], ["Y", 0.3462, 0.1924, 0.7618], ["O", 0.8672, 0.3317, 0.7206], ["Y", 0.8119, 0.7125, 0.9346], ["Y", 0.5445, 0.9959, 0.8294], ["O", 0.4218, 0.5799, 0.5136], ["Y", 0.6166, 0.4749, 0.9019], ["Y", 0.8823, 0.4896, 0.8754], ["O", 0.3096, 0.2076, 0.9115], ["Y", 0.8136, 0.1852, 0.5623], ["Y", 0.8185, 0.4393, 0.5408], ["Y", 0.3527, 0.7498, 0.5289], ["O", 0.4891, 0.9063, 0.8853], ["Y", 0.059, 0.6584, 0.7737], ["O", 0.2302, 0.9337, 0.8632], ["O", 0.8783, 0.1734, 0.6287], ["O", 0.6067, 0.3996, 0.665], ["O", 0.1159, 0.6608, 0.9831], ["O", 0.2176, 0.9499, 0.9465], ["Y", 0.8264, 0.9657, 0.7735], ["O", 0.1159, 0.8043, 0.8028], ["O", 0.3827, 0.4314, 0.6035], ["Y", 0.5444, 0.9418, 0.7217], ["O", 0.1111, 0.4161, 0.7309], ["Y", 0.7756, 0.7524, 0.7083], ["O", 0.0603, 0.4518, 0.8849], ["O", 0.4163, 0.1242, 0.8185], ["Y", 0.8294, 0.9921, 0.8858], ["Y", 0.539, 0.3429, 0.6032], ["O", 0.4708, 0.9094, 0.7773], ["O", 0.4357, 0.6926, 0.5858], ["O", 0.1387, 0.1331, 0.4762], ["O", 0.4374, 0.5508, 0.7761], ["Y", 0.0538, 0.1302, 0.6319], ["Y", 0.5744, 0.5623, 0.6934], ["O", 0.048, 0.02, 0.5798], ["Y", 0.2999, 0.5896, 0.6162], ["O", 0.8641, 0.3294, 0.9765], ["Y", 0.8136, 0.7371, 0.8315], ["O", 0.1964, 0.5383, 0.5628], ["Y", 0.2704, 0.3111, 0.6496], ["O", 0.3575, 0.3357, 0.7102], ["O", 0.7386, 0.6041, 0.8732], ["O", 0.2198, 0.4843, 0.9532], ["Y", 0.1396, 0.3914, 0.8281], ["O", 0.6895, 0.0796, 0.7949], ["O", 0.8958, 0.9141, 0.8304], ["Y", 0.8005, 0.6969, 0.6049], ["Y", 0.1731, 0.083, 0.9066], ["O", 0.6329, 0.7879, 0.8249], ["Y", 0.3273, 0.5949, 0.8384], ["O", 0.7216, 0.2711, 0.5086], ["Y", 0.5274, 0.7745, 0.6323], ["O", 0.1764, 0.1288, 0.7619], ["Y", 0.5859, 0.7493, 0.8892], ["Y", 0.5695, 0.4216, 0.7888], ["Y", 0.8962, 0.9265, 0.5449], ["O", 0.2117, 0.9902, 0.6468], ["O", 0.4398, 0.0918, 0.7083], ["O", 0.632, 0.6161, 0.4788], ["O", 0.5156, 0.825, 0.5174], ["O", 0.4881, 0.3093, 0.5447], ["O", 0.8829, 0.432, 0.4781], ["O", 0.3256, 0.8463, 0.4752], ["O", 0.9114, 0.555, 0.9382], ["O", 0.9735, 0.7177, 0.8866], ["O", 0.4315, 0.8753, 0.6766], ["Y", 0.8147, 0.0087, 0.6588], ["O", 0.5401, 0.0616, 0.5067], ["Y", 0.1797, 0.3357, 0.9199], ["O", 0.9537, 0.2971, 0.5549], ["O", 0.55, 0.3458, 0.8501], ["O", 0.1827, 0.4665, 0.644], ["O", 0.6417, 0.8273, 0.9491], ["O", 0.3043, 0.3392, 0.7968], ["O", 0.5603, 0.275, 0.7554], ["Y", 0.2865, 0.7576, 0.6945], ["O", 0.2958, 0.4328, 0.8751], ["O", 0.2479, 0.6763, 0.8943], ["O", 0.7543, 0.3603, 0.8933], ["Y", 0.5427, 0.2381, 0.4929], ["O", 0.8516, 0.1732, 0.8708], ["O", 0.3684, 0.7518, 0.8161], ["O", 0.0008, 0.3179, 0.7999], ["O", 0.8313, 0.8276, 0.6522], ["O", 0.1854, 0.5498, 0.8015], ["O", 0.6729, 0.5371, 0.7507], ["O", 0.6886, 0.5756, 0.9522], ["O", 0.6581, 0.7833, 0.5846], ["Y", 0.2801, 0.4745, 0.7465], ["O", 0.1526, 0.2538, 0.5996], ["Y", 0.3737, 0.5489, 0.9283], ["O", 0.9554, 0.5384, 0.5601], ["O", 0.9146, 0.1225, 0.7676], ["Y", 0.8429, 0.4773, 0.7625], ["Y", 0.3892, 0.0311, 0.6451], ["Y", 0.0549, 0.5272, 0.6854], ["Y", 0.9935, 0.1586, 0.8317], ["Y", 0.587, 0.6589, 0.5398], ["O", 0.9466, 0.4358, 0.6423], ["O", 0.418, 0.6366, 0.6703], ["Y", 0.382, 0.2735, 0.8581], ["O", 0.4331, 0.9298, 0.9694], ["O", 0.6486, 0.0728, 0.8777], ["O", 0.9332, 0.0782, 0.5117], ["O", 0.7629, 0.8256, 0.8876], ["O", 0.7749, 0.0383, 0.9468], ["Y", 0.2785, 0.8922, 0.7991], ["O", 0.2354, 0.8871, 0.7352], ["Y", 0.7764, 0.2216, 0.9373], ["O", 0.0164, 0.0226, 0.8822], ["O", 0.1983, 0.7846, 0.558], ["O", 0.1384, 0.2302, 0.8613], ["O", 0.7435, 0.3466, 0.7969], ["Y", 0.3295, 0.8441, 0.912], ["O", 0.5011, 0.9487, 0.6051], ["O", 0.9833, 0.0155, 0.6803], ["O", 0.9166, 0.5734, 0.8128], ["O", 0.0902, 0.205, 0.9513], ["O", 0.1076, 0.6445, 0.4761], ["Y", 0.0591, 0.8577, 0.8596], ["O", 0.7314, 0.9482, 0.7149], ["O", 0.7257, 0.3216, 0.5918], ["Y", 0.0743, 0.6577, 0.5402], ["O", 0.5916, 0.7569, 0.7235], ["Y", 0.5217, 0.725, 0.7823], ["O", 0.2086, 0.3099, 0.5169], ["Y", 0.5814, 0.0048, 0.9353], ["Y", 0.1444, 0.0205, 0.71], ["Y", 0.0894, 0.6072, 0.9215], ["O", 0.9287, 0.6044, 0.7237], ["Y", 0.0626, 0.4173, 0.5911], ["O", 0.1861, 0.6283, 0.7243], ["Y", 0.6955, 0.2314, 0.8455], ["O", 0.8417, 0.7867, 0.7674], ["Y", 0.0363, 0.2576, 0.738], ["O", 0.1433, 0.2, 0.6837], ["O", 0.6061, 0.1875, 0.9531], ["Y", 0.8016, 0.3245, 0.6538], ["O", 0.9667, 0.7808, 0.577], ["O", 0.4348, 0.2158, 0.6355], ["O", 0.7684, 0.0132, 0.5784], ["O", 0.4419, 0.7131, 0.9389]]}, "structure_after_r2scan": {"lattice_angstrom": [[12.219, 0.0, 0.0], [0.0, 12.219, 0.0], [0.0, 0.0, 33.683]], "sites_fractional": [["In", 0.0038, 0.044, 0.4516], ["In", 0.258, 0.2457, 0.4562], ["In", 0.0043, 0.5104, 0.4478], ["In", 0.2151, 0.7414, 0.4442], ["In", 0.4744, 0.9195, 0.4696], ["In", 0.7923, 0.297, 0.4525], ["In", 0.4915, 0.5014, 0.4571], ["In", 0.7263, 0.7313, 0.4588], ["As", 0.1306, 0.3722, 0.4097], ["As", 0.3868, 0.1084, 0.4161], ["As", 0.1025, 0.8874, 0.4074], ["As", 0.3662, 0.621, 0.4083], ["As", 0.6231, 0.3773, 0.4108], ["As", 0.8659, 0.1401, 0.4059], ["As", 0.6154, 0.8656, 0.4121], ["As", 0.8675, 0.6329, 0.4088], ["In", 0.0044, 0.2544, 0.3619], ["In", 0.2539, 0.0037, 0.3661], ["In", 0.9947, 0.7491, 0.3621], ["In", 0.248, 0.496, 0.3621], ["In", 0.4964, 0.2423, 0.3665], ["In", 0.7408, 0.995, 0.3647], ["In", 0.4955, 0.7458, 0.3634], ["In", 0.7481, 0.4993, 0.3638], ["As", 0.125, 0.125, 0.3174], ["As", 0.375, 0.375, 0.3174], ["As", 0.125, 0.625, 0.3174], ["As", 0.375, 0.875, 0.3174], ["As", 0.625, 0.125, 0.3174], ["As", 0.875, 0.375, 0.3174], ["As", 0.625, 0.625, 0.3174], ["As", 0.875, 0.875, 0.3174], ["In", 0.0, 0.0, 0.2721], ["In", 0.25, 0.25, 0.2721], ["In", 0.0, 0.5, 0.2721], ["In", 0.25, 0.75, 0.2721], ["In", 0.5, 0.0, 0.2721], ["In", 0.75, 0.25, 0.2721], ["In", 0.5, 0.5, 0.2721], ["In", 0.75, 0.75, 0.2721], ["As", 0.125, 0.375, 0.2267], ["As", 0.375, 0.125, 0.2267], ["As", 0.125, 0.875, 0.2267], ["As", 0.375, 0.625, 0.2267], ["As", 0.625, 0.375, 0.2267], ["As", 0.875, 0.125, 0.2267], ["As", 0.625, 0.875, 0.2267], ["As", 0.875, 0.625, 0.2267], ["In", 0.0, 0.25, 0.1814], ["In", 0.25, 0.0, 0.1814], ["In", 0.0, 0.75, 0.1814], ["In", 0.25, 0.5, 0.1814], ["In", 0.5, 0.25, 0.1814], ["In", 0.75, 0.0, 0.1814], ["In", 0.5, 0.75, 0.1814], ["In", 0.75, 0.5, 0.1814], ["As", 0.125, 0.125, 0.136], ["As", 0.375, 0.375, 0.136], ["As", 0.125, 0.625, 0.136], ["As", 0.375, 0.875, 0.136], ["As", 0.625, 0.125, 0.136], ["As", 0.875, 0.375, 0.136], ["As", 0.625, 0.625, 0.136], ["As", 0.875, 0.875, 0.136], ["In", 0.0053, 0.9978, 0.0915], ["In", 0.2564, 0.2462, 0.0894], ["In", 0.9965, 0.4999, 0.0928], ["In", 0.2581, 0.7451, 0.0904], ["In", 0.5005, 0.0063, 0.0879], ["In", 0.7493, 0.2468, 0.0872], ["In", 0.5048, 0.4966, 0.0868], ["In", 0.7507, 0.745, 0.0911], ["As", 0.1179, 0.3704, 0.0481], ["As", 0.3878, 0.1437, 0.0365], ["As", 0.1468, 0.888, 0.0473], ["As", 0.3839, 0.6308, 0.0396], ["As", 0.6425, 0.3828, 0.0391], ["As", 0.8763, 0.1054, 0.0426], ["As", 0.6269, 0.8692, 0.0454], ["As", 0.8753, 0.6182, 0.0456], ["In", 0.0037, 0.2391, 0.002], ["In", 0.2922, 0.9835, 0.9968], ["In", 0.0115, 0.7574, 0.0123], ["In", 0.2061, 0.5345, 0.0108], ["In", 0.515, 0.2795, 0.9862], ["In", 0.7879, 0.9387, 0.9991], ["In", 0.5094, 0.7707, 0.9887], ["In", 0.8008, 0.4799, 0.9882], ["Y", 0.5291, 0.224, 0.6934], ["O", 0.2095, 0.709, 0.6418], ["O", 0.7787, 0.821, 0.508], ["Y", 0.6311, 0.9035, 0.5515], ["O", 0.7092, 0.5196, 0.5682], ["O", 0.4829, 0.5705, 0.8759], ["O", 0.4162, 0.3418, 0.4735], ["Y", 0.3455, 0.3921, 0.5361], ["Y", 0.7424, 0.1755, 0.7519], ["O", 0.6867, 0.6222, 0.6563], ["O", 0.6961, 0.1559, 0.6906], ["Y", 0.0978, 0.1572, 0.5344], ["O", 0.4775, 0.4043, 0.9456], ["Y", 0.1297, 0.8423, 0.6075], ["O", 0.8898, 0.8199, 0.9743], ["Y", 0.3535, 0.1662, 0.7612], ["O", 0.8695, 0.29, 0.7221], ["Y", 0.8046, 0.6978, 0.9347], ["Y", 0.5424, 0.9684, 0.8248], ["O", 0.4245, 0.5535, 0.5142], ["Y", 0.6101, 0.462, 0.9042], ["Y", 0.8775, 0.4721, 0.8774], ["O", 0.3006, 0.1886, 0.9097], ["Y", 0.8244, 0.1503, 0.5635], ["Y", 0.8227, 0.4044, 0.5435], ["Y", 0.3588, 0.7234, 0.5298], ["O", 0.4842, 0.8888, 0.8832], ["Y", 0.0498, 0.6357, 0.7719], ["O", 0.2206, 0.9155, 0.8611], ["O", 0.8826, 0.1318, 0.6299], ["O", 0.6143, 0.3691, 0.6648], ["O", 0.113, 0.6538, 0.9809], ["O", 0.2174, 0.9362, 0.9447], ["Y", 0.8359, 0.9269, 0.7685], ["O", 0.1102, 0.7832, 0.8002], ["O", 0.3883, 0.4032, 0.6041], ["Y", 0.5649, 0.9166, 0.7226], ["O", 0.1137, 0.3775, 0.7343], ["Y", 0.7881, 0.7088, 0.7076], ["O", 0.0551, 0.4344, 0.8846], ["O", 0.4213, 0.1041, 0.8184], ["Y", 0.8215, 0.9704, 0.8844], ["Y", 0.55, 0.3198, 0.6031], ["O", 0.4649, 0.8806, 0.7736], ["O", 0.4427, 0.6653, 0.5861], ["O", 0.1394, 0.1203, 0.4726], ["O", 0.4354, 0.5257, 0.7771], ["Y", 0.0606, 0.1078, 0.6291], ["Y", 0.5823, 0.5294, 0.6936], ["O", 0.0603, 0.9987, 0.5762], ["Y", 0.3069, 0.5618, 0.6171], ["O", 0.8651, 0.3209, 0.9774], ["Y", 0.8096, 0.711, 0.8315], ["O", 0.1991, 0.5097, 0.5643], ["Y", 0.28, 0.283, 0.6479], ["O", 0.359, 0.3084, 0.7096], ["O", 0.7329, 0.5839, 0.8743], ["O", 0.2117, 0.4699, 0.9527], ["Y", 0.1301, 0.3725, 0.8266], ["O", 0.6748, 0.012, 0.7776], ["O", 0.8845, 0.8885, 0.8292], ["Y", 0.8143, 0.6503, 0.603], ["Y", 0.1636, 0.0652, 0.9049], ["O", 0.6288, 0.7613, 0.8236], ["Y", 0.3215, 0.574, 0.8376], ["O", 0.728, 0.2498, 0.5086], ["Y", 0.5416, 0.7433, 0.6322], ["O", 0.1877, 0.0908, 0.7584], ["Y", 0.5788, 0.7324, 0.8883], ["Y", 0.5675, 0.395, 0.7889], ["Y", 0.9136, 0.8987, 0.5404], ["O", 0.237, 0.9735, 0.6412], ["O", 0.4463, 0.0622, 0.7073], ["O", 0.6343, 0.5969, 0.4784], ["O", 0.5226, 0.7953, 0.517], ["O", 0.4926, 0.2815, 0.5455], ["O", 0.888, 0.4169, 0.4805], ["O", 0.3264, 0.8328, 0.4788], ["O", 0.9071, 0.5424, 0.9388], ["O", 0.9664, 0.6984, 0.8838], ["O", 0.4484, 0.8456, 0.6764], ["Y", 0.8425, 0.9453, 0.6509], ["O", 0.5507, 0.0344, 0.508], ["Y", 0.174, 0.3197, 0.9189], ["O", 0.9607, 0.2685, 0.5565], ["O", 0.5418, 0.333, 0.8519], ["O", 0.1874, 0.4384, 0.645], ["O", 0.6359, 0.8131, 0.9483], ["O", 0.2984, 0.3117, 0.7964], ["O", 0.5527, 0.2455, 0.7572], ["Y", 0.2989, 0.7242, 0.695], ["O", 0.2885, 0.413, 0.874], ["O", 0.2421, 0.6579, 0.8931], ["O", 0.7483, 0.3454, 0.8971], ["Y", 0.5493, 0.2113, 0.4942], ["O", 0.8431, 0.1572, 0.8749], ["O", 0.3628, 0.7326, 0.8168], ["O", 0.9886, 0.2977, 0.7989], ["O", 0.8594, 0.767, 0.6508], ["O", 0.181, 0.5284, 0.8003], ["O", 0.6782, 0.4929, 0.7503], ["O", 0.6832, 0.5634, 0.9535], ["O", 0.6728, 0.7433, 0.583], ["Y", 0.2797, 0.4459, 0.7466], ["O", 0.1626, 0.2311, 0.598], ["Y", 0.3656, 0.5372, 0.928], ["O", 0.9495, 0.5202, 0.5673], ["O", 0.9129, 0.0912, 0.7701], ["Y", 0.8496, 0.4325, 0.7658], ["Y", 0.4144, 0.0017, 0.6431], ["Y", 0.0557, 0.4829, 0.688], ["Y", 0.9787, 0.1428, 0.8336], ["Y", 0.5899, 0.6243, 0.5406], ["O", 0.9531, 0.3898, 0.6442], ["O", 0.4265, 0.603, 0.6708], ["Y", 0.3748, 0.2547, 0.8567], ["O", 0.434, 0.9231, 0.9684], ["O", 0.6484, 0.047, 0.871], ["O", 0.9382, 0.0586, 0.5105], ["O", 0.7548, 0.8046, 0.8865], ["O", 0.7643, 0.0209, 0.9453], ["Y", 0.2719, 0.8707, 0.7963], ["O", 0.2384, 0.8534, 0.7324], ["Y", 0.7824, 0.2051, 0.9402], ["O", 0.0071, 0.0034, 0.8797], ["O", 0.2038, 0.7585, 0.5576], ["O", 0.126, 0.2129, 0.8608], ["O", 0.7376, 0.3073, 0.8002], ["Y", 0.3228, 0.8282, 0.9086], ["O", 0.5316, 0.9169, 0.6055], ["O", 0.0147, 0.9608, 0.6686], ["O", 0.9117, 0.5432, 0.8143], ["O", 0.0822, 0.1898, 0.9506], ["O", 0.105, 0.6324, 0.4781], ["Y", 0.0515, 0.8386, 0.8562], ["O", 0.7568, 0.9002, 0.7068], ["O", 0.7339, 0.2827, 0.5928], ["Y", 0.0794, 0.6325, 0.5429], ["O", 0.605, 0.7261, 0.7257], ["Y", 0.5152, 0.702, 0.7815], ["O", 0.2169, 0.2859, 0.5157], ["Y", 0.5761, 0.9905, 0.9318], ["Y", 0.1684, 0.9913, 0.7032], ["Y", 0.0833, 0.5919, 0.9203], ["O", 0.9281, 0.5608, 0.725], ["Y", 0.0677, 0.3906, 0.5931], ["O", 0.1838, 0.5952, 0.7219], ["Y", 0.6839, 0.2222, 0.8536], ["O", 0.863, 0.7481, 0.7665], ["Y", 0.0386, 0.2182, 0.7386], ["O", 0.1408, 0.1728, 0.6825], ["O", 0.6045, 0.1785, 0.9474], ["Y", 0.8041, 0.2813, 0.6565], ["O", 0.977, 0.7589, 0.5749], ["O", 0.4462, 0.1901, 0.6348], ["O", 0.7914, 0.9726, 0.5787], ["O", 0.4329, 0.7019, 0.9385]]}, "definitions": "The barrier for holes is the channel's valence edge less the insulator's, and that for electrons is the insulator's conduction edge less the channel's. By our own rule, the glass's valence edge passes over one filled level for every 20 anions, which in oxides usually puts it 0.2 to 0.7 eV under the highest, and with nitrogen can put it further. Its conduction edge passes over up to as many empty levels that are spread over fewer than ten atoms.", "run_times": ["r²SCAN and HSE06 on the channel's crystal in our DFT code (8 atoms): 52 s on 16 vCPUs (AMD EPYC).", "melt, quench and vibrations of the glass with PET-MAD, 6 runs (100 atoms): 794 to 1,457 s each on 4 vCPUs (AMD EPYC, Intel Xeon).", "r²SCAN relaxation of the glass in our DFT code, 6 runs (100 atoms): 71 to 793 s each on 16 vCPUs (AMD EPYC, Intel Xeon).", "levels of the glass in our DFT code, once with HSE06 and twice with dielectric-dependent PBE0, 6 runs (100 atoms): 268 to 374 s each on 16 vCPUs (AMD EPYC, Intel Xeon).", "melt and quench of the insulator on the channel with PET-MAD, 10 runs (245 atoms): 550 to 1,357 s each on 16 vCPUs (AMD EPYC, Intel Xeon).", "r²SCAN relaxation of the stack in our DFT code, 10 runs (245 atoms): 278 to 586 s each on 16 vCPUs (AMD EPYC, Intel Xeon)."]}